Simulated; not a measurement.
{"material": "amorphous C₆₉H₃₁ at 2.540 g/cm³", "family": "covalent amorphous films", "design": {"base": "C", "second": "H", "second_percent": 31, "third": null, "third_percent": 0, "fourth": null, "fourth_percent": 0, "packing": 92}, "nominal_atomic_percent": {"C": 69.0, "H": 31.0}, "method": "One cell of this glass, which learned potentials quenched from the melt and DFT then relaxed. One cell's values scatter about the glass's. Springs hindered gas molecules from forming while it was hot, and where there is Si they also hinder any O from bonding to C or H. The density is an input. So fast a quench leaves far more dangling bonds than a real film has, and the composition may really crystallise or unmix. VASP then calculated the cells in r²SCAN+rVV10 at one k-point, without spin. A cell counts as relaxed if no force is over 0.15 eV/Å. A learned potential proposes how the ions follow a strain or a field, and directions in which it slides are pinned. That can leave one cell's modulus a fifth too high. The moduli are Voigt's averages, an upper bound. Neighbours are counted within 0.4 Å of the sum of their covalent radii but not across four-membered rings, and their means are over the atoms other than hydrogen. The mean bond length averages each kind of bond's median, and leaves out bonds to hydrogen. The formation energy is from the elements' crystals and molecules, whose runs had their own cutoff and k-meshes, with no correction. The electrons' responses are plain r²SCAN's. The spectrum is of independent electrons on a finer mesh, with the empty bands raised by HSE06's shift. The index is at 633 nm, from ε∞ in a finite field, with that spectrum's dispersion. A defect's absorption can pull a cell's index below √ε∞.", "check_against_measurements": {"summary": "Against measurements on deposited films, at their measured densities, this method's mean error, and its root-mean-square error in a change, were: Young's modulus 15% high and 31% (9 cases, and 4 with no value); index 31% high and 76% (10 cases, and 7 with no value); dielectric constant κ 4% low and 23% (13 cases, and 1 with no value). Over amorphous materials of all sorts, they were 1% high and 2% for 50 bond lengths, and 1% high and 13% for 53 coordination numbers. The index did no better than predicting no change. No formation energy or thermal conductivity was compared.", "properties": {"Young's modulus": {"bar": "missed, with an error in a change of 31%, against a bar of 22% and 143% for predicting no change", "least_change_taken_as_resolved": "37%"}, "dielectric constant κ": {"bar": "missed, with an error in a change of 23%, against a bar of 15% and 40% for predicting no change", "least_change_taken_as_resolved": "27%"}, "mean bond length": {"bar": "missed, with an error in a change of 2.7% among films, against a bar of 2% and 22% for predicting no change", "least_change_taken_as_resolved": "4%"}, "mean coordination number": {"bar": "missed, with an error in a change of 13% (15% among films), against a bar of 10% and 69% for predicting no change", "least_change_taken_as_resolved": "17%"}}, "failed": {"refractive index": "an error in a change of 76%, against a bar of 3.5% and 18% for predicting no change"}}, "atoms_in_the_cell": {"C": 89, "H": 40}, "density_g_per_cm3": 2.54, "youngs_modulus_gpa": 450.408, "mean_coordination": 3.64, "mean_bond_length_angstrom": 1.516, "formation_energy_ev_per_atom": 0.319, "pressure_gpa": 10.776, "bulk_modulus_gpa": 256.454, "shear_modulus_gpa": 186.537, "failures": [], "structure_from_the_learned_potential": {"cubic_cell_side_angstrom": 8.984, "positions_angstrom": {"C": [[8.209, 2.792, 2.316], [6.982, 0.738, 8.475], [0.36, 3.454, 5.444], [6.777, 8.303, 2.077], [6.569, 6.983, 4.946], [3.198, 5.29, 6.471], [2.28, 5.806, 2.317], [8.88, 5.152, 2.194], [3.607, 3.808, 4.409], [6.518, 8.283, 8.501], [7.164, 6.881, 2.156], [0.485, 7.262, 5.314], [3.249, 7.876, 7.716], [2.428, 4.119, 8.517], [0.499, 8.084, 8.483], [3.471, 6.409, 4.31], [4.516, 1.758, 7.085], [2.235, 3.368, 4.0], [3.936, 7.719, 3.643], [8.59, 8.368, 5.842], [4.756, 1.153, 1.948], [3.438, 6.459, 5.747], [8.512, 6.484, 2.321], [6.515, 4.493, 1.986], [2.513, 6.769, 8.247], [6.114, 3.358, 5.877], [6.899, 1.76, 4.052], [0.803, 4.138, 6.615], [0.652, 2.421, 2.45], [1.031, 7.103, 4.069], [3.818, 3.558, 0.161], [6.267, 3.131, 8.521], [0.112, 0.008, 2.451], [6.7, 4.762, 6.073], [2.514, 2.686, 6.221], [7.89, 4.104, 2.134], [0.891, 1.269, 4.699], [7.175, 1.721, 2.473], [4.029, 1.344, 3.284], [0.568, 7.532, 2.656], [7.655, 0.299, 2.299], [8.578, 7.616, 7.306], [3.37, 0.143, 5.495], [0.881, 1.061, 3.213], [4.807, 3.299, 6.757], [0.047, 5.234, 7.004], [2.295, 1.55, 0.65], [4.118, 3.961, 1.626], [5.946, 2.885, 4.423], [6.413, 0.457, 4.624], [7.13, 8.342, 5.421], [7.25, 7.297, 7.958], [6.221, 5.874, 2.083], [4.12, 5.113, 3.774], [1.135, 2.456, 0.953], [5.046, 3.967, 8.228], [4.503, 2.508, 4.214], [3.812, 5.28, 2.291], [2.049, 6.096, 3.819], [3.552, 3.856, 5.958], [1.344, 6.995, 0.197], [5.246, 8.002, 0.237], [3.702, 2.013, 0.47], [1.732, 3.274, 7.374], [1.324, 3.968, 0.599], [7.461, 3.544, 8.107], [4.544, 1.285, 8.51], [1.751, 7.149, 1.682], [5.429, 5.58, 8.365], [1.339, 4.681, 1.982], [3.712, 0.074, 4.185], [1.546, 2.581, 5.047], [5.999, 1.738, 0.038], [1.511, 3.537, 2.904], [5.308, 8.623, 1.711], [7.204, 5.6, 4.928], [3.657, 7.81, 6.334], [5.547, 3.544, 1.786], [0.326, 0.66, 5.748], [6.937, 5.864, 8.271], [4.046, 8.748, 8.656], [4.832, 6.285, 1.872], [5.904, 2.051, 1.637], [0.261, 6.517, 6.584], [4.574, 7.6, 2.483], [7.579, 4.852, 7.377], [2.687, 5.447, 7.774], [4.835, 6.53, 0.411], [3.195, 1.338, 6.464]], "H": [[4.282, 2.005, 5.126], [0.505, 0.219, 1.458], [7.925, 0.854, 0.014], [8.301, 2.874, 8.109], [8.48, 2.847, 5.726], [0.013, 4.086, 4.639], [2.582, 0.864, 7.23], [0.447, 1.174, 6.695], [6.891, 5.146, 4.007], [3.768, 6.534, 0.221], [5.624, 0.731, 5.293], [1.144, 2.474, 7.821], [1.177, 8.833, 8.1], [7.215, 1.028, 7.447], [6.238, 7.157, 3.947], [8.267, 5.629, 4.818], [5.332, 1.207, 6.635], [5.029, 6.027, 7.464], [5.809, 5.315, 6.327], [7.855, 2.014, 4.466], [6.215, 3.71, 3.806], [0.303, 2.063, 0.372], [3.056, 1.7, 2.986], [7.402, 5.698, 0.251], [5.65, 6.85, 5.5], [2.293, 0.747, 1.375], [2.023, 1.034, 8.722], [1.776, 5.21, 4.381], [6.788, 2.622, 6.306], [0.414, 4.294, 0.108], [2.51, 7.91, 1.784], [8.824, 8.514, 0.222], [6.641, 8.469, 6.375], [3.515, 3.256, 2.177], [3.411, 8.775, 0.543], [5.884, 8.931, 3.85], [4.761, 7.936, 6.379], [0.736, 6.098, 0.138], [5.177, 5.172, 3.95], [1.903, 0.763, 3.021]]}}, "structure_relaxed_by_dft": {"cubic_cell_side_angstrom": 8.984, "positions_angstrom": {"C": [[8.209, 2.799, 2.305], [6.954, 0.708, 8.442], [0.441, 3.56, 5.464], [6.764, 8.313, 2.059], [6.578, 6.995, 4.973], [3.238, 5.275, 6.424], [2.289, 5.814, 2.315], [8.884, 5.163, 2.19], [3.631, 3.812, 4.398], [6.466, 8.265, 8.454], [7.151, 6.885, 2.157], [0.512, 7.277, 5.342], [3.213, 7.856, 7.682], [2.45, 4.067, 8.531], [0.45, 8.095, 8.522], [3.497, 6.419, 4.297], [4.512, 1.741, 7.076], [2.267, 3.358, 3.987], [3.971, 7.723, 3.633], [8.588, 8.392, 5.868], [4.738, 1.171, 1.908], [3.511, 6.448, 5.736], [8.515, 6.487, 2.325], [6.516, 4.491, 1.98], [2.43, 6.786, 8.162], [6.134, 3.332, 5.873], [6.923, 1.779, 4.031], [0.922, 4.233, 6.67], [0.648, 2.426, 2.475], [1.033, 7.113, 4.082], [3.824, 3.545, 0.171], [6.265, 3.111, 8.507], [0.109, 0.015, 2.465], [6.717, 4.741, 6.072], [2.525, 2.687, 6.224], [7.896, 4.111, 2.126], [0.876, 1.304, 4.738], [7.173, 1.725, 2.45], [4.039, 1.341, 3.271], [0.568, 7.538, 2.663], [7.653, 0.308, 2.272], [8.552, 7.62, 7.311], [3.373, 0.136, 5.479], [0.862, 1.079, 3.251], [4.822, 3.279, 6.754], [0.029, 5.256, 7.072], [2.294, 1.529, 0.69], [4.118, 3.956, 1.62], [5.96, 2.888, 4.412], [6.435, 0.474, 4.61], [7.139, 8.361, 5.422], [7.23, 7.281, 7.955], [6.222, 5.883, 2.079], [4.134, 5.125, 3.766], [1.135, 2.447, 0.979], [5.044, 3.944, 8.219], [4.516, 2.504, 4.19], [3.818, 5.281, 2.283], [2.069, 6.117, 3.827], [3.576, 3.85, 5.94], [1.339, 7.016, 0.192], [5.201, 7.978, 0.199], [3.722, 1.969, 0.516], [1.745, 3.226, 7.412], [1.333, 3.96, 0.604], [7.469, 3.519, 8.108], [4.526, 1.266, 8.501], [1.753, 7.16, 1.683], [5.413, 5.553, 8.34], [1.347, 4.685, 1.979], [3.735, 0.073, 4.171], [1.555, 2.611, 5.061], [5.992, 1.72, 0.025], [1.517, 3.544, 2.915], [5.29, 8.616, 1.665], [7.218, 5.607, 4.944], [3.694, 7.812, 6.319], [5.552, 3.546, 1.783], [0.312, 0.694, 5.789], [6.915, 5.848, 8.273], [3.99, 8.741, 8.64], [4.831, 6.282, 1.846], [5.914, 2.045, 1.614], [0.23, 6.517, 6.593], [4.571, 7.602, 2.453], [7.591, 4.835, 7.404], [2.57, 5.4, 7.661], [4.798, 6.504, 0.383], [3.193, 1.329, 6.45]], "H": [[4.299, 2.01, 5.103], [0.518, 0.242, 1.48], [7.909, 0.791, 8.957], [8.289, 2.82, 8.086], [8.561, 2.989, 5.832], [0.073, 4.164, 4.643], [2.574, 0.858, 7.21], [0.459, 1.18, 6.747], [6.897, 5.174, 4.007], [3.731, 6.465, 0.215], [5.635, 0.769, 5.26], [1.154, 2.406, 7.813], [1.057, 8.933, 8.197], [7.188, 1.011, 7.414], [6.237, 7.168, 3.972], [8.281, 5.64, 4.837], [5.326, 1.177, 6.632], [5.004, 5.988, 7.434], [5.813, 5.277, 6.315], [7.881, 2.051, 4.445], [6.222, 3.729, 3.813], [0.298, 2.055, 0.397], [3.061, 1.705, 2.981], [7.37, 5.692, 0.261], [5.656, 6.853, 5.527], [2.271, 0.744, 1.434], [2.032, 1.024, 8.759], [1.803, 5.235, 4.394], [6.808, 2.592, 6.3], [0.418, 4.27, 0.101], [2.515, 7.92, 1.795], [8.726, 8.42, 0.277], [6.639, 8.513, 6.368], [3.508, 3.262, 2.182], [3.368, 8.749, 0.534], [5.917, 8.947, 3.825], [4.791, 7.979, 6.408], [0.72, 6.122, 0.146], [5.197, 5.18, 3.943], [1.89, 0.773, 3.087]]}}, "run_times": ["melt and quenches on learned NEPs in LAMMPS, and an anneal on PET-MAD-S 1.6, 6 runs (129 atoms): 9,433 to 9,803 s each on 4 vCPUs (AMD EPYC).", "r²SCAN+rVV10 relaxation in VASP, 5 runs (129 atoms): 426 to 722 s each on 16 vCPUs (AMD EPYC).", "r²SCAN response to a field in VASP, with no result, 2 runs: 44 to 55 s each on 16 vCPUs (Intel Xeon).", "r²SCAN+rVV10 elastic constants in VASP, 5 runs (129 atoms): 650 to 884 s each on 16 vCPUs (AMD EPYC, Intel Xeon).", "HSE06 levels in VASP, 4 runs (129 atoms): 90 to 423 s each on 16 vCPUs (AMD EPYC, Intel Xeon).", "r²SCAN optical spectrum in VASP, 4 runs (129 atoms): 236 to 652 s each on 16 vCPUs (AMD EPYC, Intel Xeon).", "r²SCAN response to a field in VASP, 2 runs (129 atoms): 819 to 1,237 s each on 16 vCPUs (AMD EPYC, Intel Xeon).", "r²SCAN+rVV10 force constants in VASP, 2 runs (129 atoms): 536 to 716 s each on 16 vCPUs (AMD EPYC, Intel Xeon)."]}